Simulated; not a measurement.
{"formula": "KP2Po", "space_group": "P2_1/m", "property": "relaxed structure and formation energy", "method": {"name": "r²SCAN+rVV10", "program": "our DFT code", "known_error": "On compounds with a large volume per atom in our tests, it missed measured formation enthalpies by 0.06 eV per atom and volumes by 1.7% on average."}, "notes": ["A learned potential took the relaxation's first steps, and DFT finished it. No distortion of lower symmetry was looked for, except any that an order of spins or orbitals brings, so the crystal may be unstable against one.", "The values with spin–orbit coupling rest on a further run, with no atom moved. All the others leave it out. In our tests on six compounds, our DFT code and VASP differed by 0.01 eV per atom on average in the coupling's effect on the formation energy.", "The hull is built from a list of measured and predicted phases of these elements, in the same method. Most of those were relaxed by a learned potential and then loosely by DFT, which in a few left the potential's cell as it was.", "Without spin–orbit coupling, which lowers free atoms of Tl, Pb, Bi and Po, the cohesive energy is too high.", "The density takes Po's mass number as 209.", "A label such as K1 counts that element's sites, in the structure's order.", "Our list of phases has no other structure of this formula, so none was compared.", "Nearly all the compounds of Po from which the hull is built are copies of like elements' compounds, so a missing competing phase is likelier than usual.", "Polonium has no stable isotope, so this crystal is radioactive.", "Without spin–orbit coupling, the gap in r²SCAN+rVV10 of a compound of Pb, Bi or Po can be far wider than the real one, as it is in PbTe and Bi₂Te₃.", "With spin–orbit coupling a gap in r²SCAN+rVV10 is usually too narrow, so it needn't be nearer the real one than the gap without."], "values": {"formation_energy_eV_per_atom": -0.465, "energy_above_hull_meV_per_atom": 2, "cohesive_energy_eV_per_atom": 3.08, "band_gap_eV": 0.92, "gap_is_direct": false, "least_direct_gap_eV": 1.26, "density_g_per_cm3": 4.4, "volume_Å3_per_atom": 29.26, "magnetic_order": "none", "formation_energy_with_spin_orbit_eV_per_atom": -0.442, "band_gap_with_spin_orbit_eV": 0.66, "least_direct_gap_with_spin_orbit_eV": 0.96, "dimensions_of_bonding": 3, "is_polar": false, "nearest_neighbours_Å": {"P–P": 2.22, "P–Po": 2.61, "K–P": 3.38}, "neighbours": {"K1": "5 P (2 at 3.38, 1 at 3.40 and 2 at 3.56 Å) [1 more P at 3.83 Å]", "K2": "2 P at 3.41 and 3.55 Å and 3 Po (1 at 3.49 and 2 at 3.50 Å)", "P1": "2 P at 2.22 Å (95° apart), 1 Po at 2.61 Å and 1 K at 3.55 Å", "P2": "2 P at 2.22 Å (97° apart), 1 Po at 2.63 Å and 2 K at 3.40 and 3.41 Å", "P3": "3 P (2 at 2.22 and 1 at 2.23 Å) and 2 K at 3.38 and 3.56 Å", "Po1 and Po2": "1 P at 2.61 to 2.63 Å [more P from 3.82 Å]"}, "shortest_distances_of_other_pairs_Å": {"Po–Po": 3.59, "K–K": 4.0}, "lowest_mixture_of_other_formulas": [{"formula": "KP5", "space_group": "Pmc2_1", "share_of_atoms": 0.45, "formation_energy_eV_per_atom": -0.302, "structure_is_by_analogy": true}, {"formula": "K2Po3", "space_group": "Pnma", "share_of_atoms": 0.417, "formation_energy_eV_per_atom": -0.755, "structure_is_by_analogy": true}, {"formula": "KP15", "space_group": "P-1", "share_of_atoms": 0.133, "formation_energy_eV_per_atom": -0.128, "structure_is_from": "the Materials Project"}], "energy_above_that_mixture_meV_per_atom": 2}, "structure": {"cell": {"a": 7.002, "b": 6.604, "c": 10.124, "beta": 90.04}, "sites": [["K", "2e", 0.0283, 0.25, 0.1095], ["K", "2e", 0.228, 0.25, 0.4806], ["P", "2e", 0.4762, 0.25, 0.7863], ["P", "2e", 0.4966, 0.25, 0.1995], ["P", "4f", 0.3886, 0.0028, 0.9215], ["Po", "2e", 0.7153, 0.25, 0.4103], ["Po", "2e", 0.846, 0.25, 0.7537]], "relaxed_in": "r²SCAN+rVV10", "before_relaxation": {"source": "a guess, made by putting other elements into another crystal's structure, with its cell estimated from like compounds, by learned potentials and a fit to DFT's volumes", "space_group": "P2_1/m", "cell": {"a": 7.124, "b": 6.665, "c": 10.217, "beta": 90.2}, "sites": [["K", "2e", 0.0288, 0.25, 0.1062], ["K", "2e", 0.2293, 0.25, 0.4794], ["P", "2e", 0.4776, 0.25, 0.7878], ["P", "2e", 0.4947, 0.25, 0.1953], ["P", "4f", 0.3893, 0.0037, 0.9224], ["Po", "2e", 0.7129, 0.25, 0.3998], ["Po", "2e", 0.8376, 0.25, 0.7548]]}}, "notes_on_the_results": {"notes": ["The formation energy is relative to bcc K, black P (measured enthalpies usually start from red P or else from white P, which lies higher) and simple cubic Po.", "The relaxed crystal is itself among the listed phases, one built by analogy with a form of KP₂Te.", "No moments survive from a start with parallel spins.", "The band gap is indirect, from a point near k = (0, 0.44, 0) to the zone-boundary point k = (0.5, 0, −0.5). The least direct gap lies at the zone-boundary point k = (0.5, 0, −0.5). Here k is in the reciprocal axes of the conventional cell."]}, "run_times": {"relaxation_and_ground_state": ["The learned potential PET-MAD, first guess at the structure, which DFT may not use (16 atoms): 27 s on 4 vCPUs (Intel Xeon).", "Our DFT code, r²SCAN+rVV10 single point, 2 runs (16 atoms): 23 s (24 k-points, spin-polarised) and 24 s (90 k-points) on 16 vCPUs (Intel Xeon).", "Our DFT code, r²SCAN+rVV10 single point (16 atoms, 24 k-points): 26 s on 4 vCPUs (Intel Xeon).", "Our DFT code, r²SCAN+rVV10 relaxation, 2 runs (16 atoms): 29 s (36 k-points, 2 steps) and 1.7 min (24 k-points, 8 steps) on 16 vCPUs (Intel Xeon).", "Our DFT code, r²SCAN+rVV10 single point with band energies, 5 runs (16 atoms, 60 k-points): from 11 s (bands at 50 k-points) to 57 s (bands at 98 k-points) on 16 vCPUs, summing to 2.5 min.", "Our DFT code, r²SCAN+rVV10+SOC single point with band energies, 2 runs (16 atoms, 24 k-points): 1.7 min (bands at 14 k-points) and 29 min (with a search for the band edges over many further k-points) on 16 vCPUs (Intel Xeon).", "Together these used 9.6 vCPU-hours."]}}